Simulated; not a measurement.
{"formula": "Sc3AgAu2", "space_group": "P-3m1", "property": "Mössbauer parameters", "of": {"nucleus": "197Au"}, "method": {"name": "r²SCAN", "program": "dft", "known_error": "Those of linear gold(I) were 11 to 38% too small, and those of square-planar gold(III) up to 1.9 mm/s off, most of all where the measured one is near zero."}, "notes": ["Spin–orbit coupling is left out, which can move the gradients at and beside Au. In our tests it moved some heavy elements' by next to nothing, and Bi's in Bi₂Se₃ by over half.", "The line was fitted to shifts from −1.47 to +2.45 mm/s, so one outside that range may be further off."], "caution": "Some of these results are doubtful; see the notes after them.", "structure": {"cell": {"a": 4.793, "c": 11.773}, "sites": [["Sc", "2c", 0, 0, 0.247], ["Sc", "2d", "1/3", "2/3", 0.0788], ["Sc", "2d", "1/3", "2/3", 0.5808], ["Ag", "2d", "1/3", "2/3", 0.3282], ["Au", "1a", 0, 0, 0], ["Au", "1b", 0, 0, 0.5], ["Au", "2d", "1/3", "2/3", 0.8217]], "relaxed_in": "r²SCAN", "starting_structure": "a calculated one from the Alexandria database"}, "values": {"sites": {"Au1": {"isomer_shift_mm_per_s": null, "quadrupole_splitting_mm_per_s": 0.42, "Vzz_1e21_V_per_m2": 3.97, "asymmetry": 0, "Vzz_axis": "along c (towards a neighbouring Sc)"}, "Au2": {"isomer_shift_mm_per_s": null, "quadrupole_splitting_mm_per_s": 0.07}, "Au3": {"isomer_shift_mm_per_s": null, "quadrupole_splitting_mm_per_s": 0.21, "Vzz_1e21_V_per_m2": 2.02, "asymmetry": 0, "Vzz_axis": "along c (towards a neighbouring Sc)"}}}, "ground_state": {"method": "r²SCAN", "program": "dft", "energy_above_hull_meV_per_atom": 7, "magnetic_order": "none"}, "notes_on_the_results": {"notes": ["The parameters are for atoms at rest. Velocities are for the γ ray of 77.3 keV. The splitting has the sign of eQVzz, for the ground level's tabulated quadrupole moment Q of +547 mb (Stone, IAEA, INDC(NDS)-0833, 2021). A site's number counts its element's sites in the structure's order.", "At Au1 the isomer shift comes out as +6.21 mm/s.", "At Au1, a coarser mesh of k-points changes the quadrupole splitting by 0.02 mm/s.", "At Au2 the isomer shift comes out as +5.72 mm/s.", "At Au2, a coarser mesh of k-points changes the quadrupole splitting by 0.03 mm/s.", "So its gradient, in 10²¹ V/m², isn't given as a value: Vzz = +0.66 along c (towards a neighbouring Sc) and η = 0.", "At Au3 the isomer shift comes out as +5.68 mm/s.", "At Au3, a coarser mesh of k-points changes the quadrupole splitting by 0.02 mm/s.", "By Löwdin's projections in the DFT code, Au1's d orbitals hold 9.59 electrons, and dxy + dx²−y² − (dxz + dyz)/2 − dz² is −0.01, with z along the axis of Vzz; Au2's d orbitals hold 9.58 electrons, and dxy + dx²−y² − (dxz + dyz)/2 − dz² is −0.01, with z along the axis of Vzz; Au3's d orbitals hold 9.59 electrons, and dxy + dx²−y² − (dxz + dyz)/2 − dz² is 0.00, with z along the axis of Vzz. These counts move charge from anions to cations, so they compare only between sites with like neighbours, and to about 0.03 electron. A positive imbalance makes Vzz more positive, but uneven p orbitals, which aren't counted, often outweigh it.", "The isomer shift is against a source in Pt, from the density at the nucleus by a straight line that is fitted to the measured shifts of 12 sites. It misses those by nearly a fifth of their range, so the shift isn't given as a value."]}, "run_times": {"this_property": ["r²SCAN single point with electric field gradients (12 atoms, 882 k-points): 43 s on 4 vCPUs (Intel Xeon).", "r²SCAN single point with electric field gradients on a coarser k-mesh as a check (12 atoms, 540 k-points): 60 s on 4 vCPUs (Intel Xeon).", "r²SCAN single point (12 atoms, 540 k-points): 6 s on 16 vCPUs (AMD EPYC).", "Together these used 8.5 vCPU-minutes."]}}